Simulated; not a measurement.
{"formula": "KBiBeF6", "space_group": "P2_1/m", "property": "orbital make-up of the electronic states", "method": {"name": "r²SCAN, with Löwdin's projections of the states", "program": "our DFT code", "known_error": "In our tests on 61 crystals, our DFT code and VASP agreed within 0.05 eV on a centre and 1 point on a share nine times in ten, but another choice of orbitals often changes a share by 10 to 60% of itself, and typically moves a centre by 0.1 eV, or by 0.3 for an early metal's d and 0.7 for a metal's p."}, "notes": ["Our DFT code projects the states on free atoms' orbitals, made orthogonal by Löwdin's method, and our own script averages over energy, so counts and shares are approximate.", "A shell's centre is the mean energy of the middle 80% of its filled states, over all its element's atoms, and its marks are the means around their 10% and 90% points. Its count includes its share of the bonds, so a formally empty shell has one too.", "What a shell has below the lowest energy that is counted, as in the 2s bands of N, O and F, is left out, so its count can be short.", "Energies are from the valence-band top, and states are counted down to −12 eV, or −17 for K 3p and Bi 6s. A shell may have gaps between its marks, so its centre is a mean and needn't be a level. Weight in a distant band can pull a mark far out, and the centre too.", "The shares of the highest filled and the lowest empty state are means over any states that are degenerate with them. Those within 0.3 eV can differ, since a flatter band nearby can outweigh that state.", "The rest of the states lies in shells that aren't named, such as most elements' outer s, or in no orbital, as between the atoms. Most metals' empty p shells aren't projected on, so their neighbours' counts and shares take in part of that weight.", "These states are calculated without spin–orbit coupling, which would split Bi 6p.", "The remaining notes are on the crystal's structure and ground state.", "Without spin–orbit coupling, the gap in r²SCAN of a compound of Pb, Bi or Po can be far wider than the real one, as it is in PbTe and Bi₂Te₃.", "With spin–orbit coupling a gap in r²SCAN is usually too narrow, so it needn't be nearer the real one than the gap without."], "structure": {"cell": {"a": 6.366, "b": 6.04, "c": 7.019, "beta": 112.47}, "sites": [["K", "2e", 0.0643, 0.25, 0.2053], ["Bi", "2e", 0.3871, 0.25, 0.8162], ["Be", "2e", 0.7623, 0.25, 0.5331], ["F", "2e", 0.5327, 0.25, 0.5598], ["F", "2e", 0.9665, 0.25, 0.7429], ["F", "4f", 0.2224, 0.5446, 0.5942], ["F", "4f", 0.3147, 0.5057, 0.045]], "relaxed_in": "r²SCAN", "starting_structure": "a guess, made by putting other elements into another crystal's structure, and relaxing or resizing it with learned potentials"}, "values": {"filled_shells": {"K 3p": {"electrons_per_atom": 6.0, "centre_eV": -10.35, "lower_mark_eV": -10.4, "upper_mark_eV": -10.3}, "Bi 6s": {"electrons_per_atom": 1.9, "centre_eV": -6.75, "lower_mark_eV": -9.0, "upper_mark_eV": -0.1}, "Bi 6p": {"electrons_per_atom": 0.9, "centre_eV": -4.03, "lower_mark_eV": -4.9, "upper_mark_eV": -2.6}, "F 2p": {"electrons_per_atom": 5.7, "centre_eV": -2.5, "lower_mark_eV": -4.4, "upper_mark_eV": -1.4}}, "shares_within_0.3_eV_of_the_valence_band_top_percent": {"F 2p": 72, "Bi 6s": 25, "Bi 6p": 1, "the rest": 2}, "shares_within_0.3_eV_of_the_conduction_band_bottom_percent": {"Bi 6p": 73, "F 2p": 12, "the rest": 14}, "shares_of_the_highest_filled_state_percent": {"F 2p": 72, "Bi 6s": 25, "Bi 6p": 1, "the rest": 2}, "shares_of_the_lowest_empty_state_percent": {"Bi 6p": 70, "F 2p": 9, "the rest": 20}}, "ground_state": {"method": "r²SCAN", "program": "our DFT code", "energy_above_hull_meV_per_atom": 0, "magnetic_order": "none"}, "notes_on_the_results": {"notes": ["The highest energy at which K 3p holds most of the states is −10.26 eV, and the next band begins 1.20 eV above that."]}, "run_times": {"this_property": ["Our DFT code, r²SCAN single point with density of states (18 atoms, 80 k-points, 810-point k-mesh for the density of states): 40 s on 16 vCPUs (Intel Xeon)."]}}